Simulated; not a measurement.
{"material": "amorphous Sn₀.₈Zr₀.₂O₂ on 4H-SiC", "family": "amorphous insulators on GaN and silicon carbide", "design": {"channel": "4H-SiC", "host": "Sn", "guest": "Zr", "share": 0.2, "nitrogen": 0}, "what": "one periodic stack of amorphous Sn₀.₈Zr₀.₂O₂ and 4H-SiC(0001), with two interfaces", "formula": "Sn28Zr7C120H24O82Si120", "method": "Quenched from the melt with the learned potential PET-MAD, and partly relaxed in r²SCAN with the channel's inner planes held. The barriers use this stack's line-up, HSE06 edges for the channel, and dielectric-dependent PBE0 edges for the vibrating glass. The channel is two mirrored halves, whose backs are capped with hydrogen and face each other across a gap.", "check_against_measurements": {"summary": "Barriers for holes were compared with 18 photoemission values from three groups, mostly of simple oxides on GaN. A change of insulator within one group's values was 0.63 eV off, against 1.03 eV for predicting no change, but among the metal oxides alone it was hardly better than predicting no change. Barriers for electrons failed the same check (1.6 eV off, no better than no change), and oxynitrides, the interface's own dipole and the other properties are unchecked.", "properties": {"barrier for holes": {"bar": "missed, with an error in a change of 0.63 eV, where 0.5 was allowed and predicting no change gives 1.03", "least_change_taken_as_resolved": "0.65 eV"}}, "failed": {"barrier for electrons": "an error in a change of 1.63 eV, against a bar of 0.50 and 1.60 for predicting no change"}}, "known_limit": "Against 12 measured cases on GaN and SiC, ten of this method's conduction edges were within about 0.8 eV, as often high as low. MgO's was about 3 eV too low, and that of an oxide of Al and Ti 1.5 eV too high. So a change in the barrier for electrons between insulators was no better than predicting none.", "caveats": ["By our own rule, a cell is partly crystallised if its cations' strongest Bragg peak is over half a perfect crystal's. Glassy ones have 0.15 to 0.4 of it, and some lie between.", "The hybrid's gaps of these glasses can miss those of real films by about 2 eV either way. Silica's is 9.9 eV against a measured 8.9 (Afanas'ev and Stesmans, 2000), and MgO's barriers on GaN are 2.3 eV for holes and 0.1 for electrons, against a measured 1.2 and 2.8 (Supardan and colleagues, 2019)."], "quench_ps": 13.8, "partly_crystallised": false, "strongest_bragg_peak_of_the_cations": 0.28, "barriers_ev": {"electrons": -1.583, "holes": 1.934}, "r2scan_gap_at_one_k_point_ev": 1.54, "largest_force_left_ev_angstrom": 0.083, "structure_from_learned_potential": {"lattice_angstrom": [[9.228, 5.328, 0.0], [-9.228, 5.328, 0.0], [0.0, 0.0, 45.314]], "sites_fractional": [["Si", 0.0027, 0.5052, 0.6021], ["Si", 0.1633, 0.8349, 0.6048], ["Si", 0.9935, 0.0004, 0.6068], ["Si", 0.1633, 0.3339, 0.6039], ["Si", 0.3315, 0.671, 0.6037], ["Si", 0.3299, 0.1698, 0.6085], ["Si", 0.496, 0.5027, 0.6057], ["Si", 0.6638, 0.8362, 0.6046], ["Si", 0.4973, 0.0033, 0.6059], ["Si", 0.6653, 0.3369, 0.6037], ["Si", 0.8312, 0.6674, 0.604], ["Si", 0.8339, 0.1768, 0.6063], ["C", 0.1675, 0.6722, 0.5895], ["C", 0.3308, 0.0034, 0.5922], ["C", 0.1633, 0.1654, 0.5921], ["C", 0.331, 0.5031, 0.5907], ["C", 0.4987, 0.8372, 0.5909], ["C", 0.4957, 0.3353, 0.5918], ["C", 0.6646, 0.6686, 0.5911], ["C", 0.8307, 0.0055, 0.5921], ["C", 0.6645, 0.1681, 0.5914], ["C", 0.8338, 0.5033, 0.5899], ["C", 0.9976, 0.836, 0.5912], ["C", 0.9987, 0.3364, 0.5899], ["Si", 0.1672, 0.6679, 0.5486], ["Si", 0.3328, 0.0011, 0.5501], ["Si", 0.1662, 0.1657, 0.5501], ["Si", 0.3331, 0.5005, 0.5493], ["Si", 0.4999, 0.8343, 0.5493], ["Si", 0.4983, 0.3332, 0.55], ["Si", 0.6662, 0.6668, 0.5494], ["Si", 0.8331, 0.0014, 0.55], ["Si", 0.6662, 0.1662, 0.5496], ["Si", 0.8333, 0.5007, 0.5488], ["Si", 0.9998, 0.8343, 0.5496], ["Si", 0.9994, 0.3332, 0.5488], ["C", 0.1667, 0.5, 0.5354], ["C", 0.3333, 0.8333, 0.5354], ["C", 0.1667, 1.0, 0.5354], ["C", 0.3333, 0.3333, 0.5354], ["C", 0.5, 0.6667, 0.5354], ["C", 0.5, 0.1667, 0.5354], ["C", 0.6667, 0.5, 0.5354], ["C", 0.8333, 0.8333, 0.5354], ["C", 0.6667, 1.0, 0.5354], ["C", 0.8333, 0.3333, 0.5354], ["C", 0.0, 0.6667, 0.5354], ["C", 0.0, 0.1667, 0.5354], ["Si", 0.1667, 0.5, 0.4936], ["Si", 0.3333, 0.8333, 0.4936], ["Si", 0.1667, 1.0, 0.4936], ["Si", 0.3333, 0.3333, 0.4936], ["Si", 0.5, 0.6667, 0.4936], ["Si", 0.5, 0.1667, 0.4936], ["Si", 0.6667, 0.5, 0.4936], ["Si", 0.8333, 0.8333, 0.4936], ["Si", 0.6667, 1.0, 0.4936], ["Si", 0.8333, 0.3333, 0.4936], ["Si", 0.0, 0.6667, 0.4936], ["Si", 0.0, 0.1667, 0.4936], ["C", 0.1667, 0.6667, 0.4797], ["C", 0.3333, 0.0, 0.4797], ["C", 0.1667, 0.1667, 0.4797], ["C", 0.3333, 0.5, 0.4797], ["C", 0.5, 0.8333, 0.4797], ["C", 0.5, 0.3333, 0.4797], ["C", 0.6667, 0.6667, 0.4797], ["C", 0.8333, 0.0, 0.4797], ["C", 0.6667, 0.1667, 0.4797], ["C", 0.8333, 0.5, 0.4797], ["C", 0.0, 0.8333, 0.4797], ["C", 0.0, 0.3333, 0.4797], ["Si", 0.1667, 0.6667, 0.4381], ["Si", 0.3333, 0.0, 0.4381], ["Si", 0.1667, 0.1667, 0.4381], ["Si", 0.3333, 0.5, 0.4381], ["Si", 0.5, 0.8333, 0.4381], ["Si", 0.5, 0.3333, 0.4381], ["Si", 0.6667, 0.6667, 0.4381], ["Si", 0.8333, 0.0, 0.4381], ["Si", 0.6667, 0.1667, 0.4381], ["Si", 0.8333, 0.5, 0.4381], ["Si", 0.0, 0.8333, 0.4381], ["Si", 0.0, 0.3333, 0.4381], ["C", 1.0, 0.5, 0.4243], ["C", 0.1667, 0.8333, 0.4243], ["C", 0.0, 0.0, 0.4243], ["C", 0.1667, 0.3333, 0.4243], ["C", 0.3333, 0.6667, 0.4243], ["C", 0.3333, 0.1667, 0.4243], ["C", 0.5, 0.5, 0.4243], ["C", 0.6667, 0.8333, 0.4243], ["C", 0.5, 1.0, 0.4243], ["C", 0.6667, 0.3333, 0.4243], ["C", 0.8333, 0.6667, 0.4243], ["C", 0.8333, 0.1667, 0.4243], ["Si", 1.0, 0.5, 0.3825], ["Si", 0.1667, 0.8333, 0.3825], ["Si", 0.0, 0.0, 0.3825], ["Si", 0.1667, 0.3333, 0.3825], ["Si", 0.3333, 0.6667, 0.3825], ["Si", 0.3333, 0.1667, 0.3825], ["Si", 0.5, 0.5, 0.3825], ["Si", 0.6667, 0.8333, 0.3825], ["Si", 0.5, 1.0, 0.3825], ["Si", 0.6667, 0.3333, 0.3825], ["Si", 0.8333, 0.6667, 0.3825], ["Si", 0.8333, 0.1667, 0.3825], ["C", 0.1667, 0.6667, 0.3686], ["C", 0.3333, 0.0, 0.3686], ["C", 0.1667, 0.1667, 0.3686], ["C", 0.3333, 0.5, 0.3686], ["C", 0.5, 0.8333, 0.3686], ["C", 0.5, 0.3333, 0.3686], ["C", 0.6667, 0.6667, 0.3686], ["C", 0.8333, 0.0, 0.3686], ["C", 0.6667, 0.1667, 0.3686], ["C", 0.8333, 0.5, 0.3686], ["C", 0.0, 0.8333, 0.3686], ["C", 0.0, 0.3333, 0.3686], ["H", 0.1667, 0.6667, 0.345], ["H", 0.3333, 0.0, 0.345], ["H", 0.1667, 0.1667, 0.345], ["H", 0.3333, 0.5, 0.345], ["H", 0.5, 0.8333, 0.345], ["H", 0.5, 0.3333, 0.345], ["H", 0.6667, 0.6667, 0.345], ["H", 0.8333, 0.0, 0.345], ["H", 0.6667, 0.1667, 0.345], ["H", 0.8333, 0.5, 0.345], ["H", 0.0, 0.8333, 0.345], ["H", 0.0, 0.3333, 0.345], ["Si", 0.0047, 0.5046, 0.9991], ["Si", 0.1654, 0.8375, 0.999], ["Si", 0.0006, 0.0031, 0.9991], ["Si", 0.1695, 0.3396, 0.9991], ["Si", 0.335, 0.6742, 0.0005], ["Si", 0.3363, 0.179, 0.9965], ["Si", 0.5091, 0.5055, 0.0011], ["Si", 0.6659, 0.8344, 0.0002], ["Si", 0.5083, 0.0054, 0.9986], ["Si", 0.6684, 0.335, 0.0018], ["Si", 0.8348, 0.6718, 0.0015], ["Si", 0.8379, 0.1737, 0.9997], ["C", 0.1673, 0.6717, 0.0138], ["C", 0.3363, 0.0067, 0.0106], ["C", 0.1679, 0.1718, 0.0127], ["C", 0.3372, 0.5051, 0.0129], ["C", 0.5011, 0.8372, 0.0144], ["C", 0.5015, 0.3357, 0.0146], ["C", 0.67, 0.6715, 0.0154], ["C", 0.8342, 0.0041, 0.0131], ["C", 0.6706, 0.1697, 0.0145], ["C", 0.8373, 0.504, 0.0138], ["C", 0.0021, 0.8381, 0.0143], ["C", 0.0043, 0.3388, 0.0135], ["Si", 0.1665, 0.6676, 0.0554], ["Si", 0.334, 0.0017, 0.054], ["Si", 0.1671, 0.1676, 0.0547], ["Si", 0.3339, 0.5007, 0.0551], ["Si", 0.5001, 0.8341, 0.0555], ["Si", 0.4995, 0.333, 0.0556], ["Si", 0.6671, 0.6674, 0.0561], ["Si", 0.8335, 0.0008, 0.055], ["Si", 0.6671, 0.1665, 0.0556], ["Si", 0.8344, 0.5007, 0.0555], ["Si", 0.0006, 0.8343, 0.0556], ["Si", 0.0008, 0.3342, 0.0553], ["C", 0.1667, 0.5, 0.0693], ["C", 0.3333, 0.8333, 0.0693], ["C", 0.1667, 1.0, 0.0693], ["C", 0.3333, 0.3333, 0.0693], ["C", 0.5, 0.6667, 0.0693], ["C", 0.5, 0.1667, 0.0693], ["C", 0.6667, 0.5, 0.0693], ["C", 0.8333, 0.8333, 0.0693], ["C", 0.6667, 1.0, 0.0693], ["C", 0.8333, 0.3333, 0.0693], ["C", 0.0, 0.6667, 0.0693], ["C", 0.0, 0.1667, 0.0693], ["Si", 0.1667, 0.5, 0.1111], ["Si", 0.3333, 0.8333, 0.1111], ["Si", 0.1667, 1.0, 0.1111], ["Si", 0.3333, 0.3333, 0.1111], ["Si", 0.5, 0.6667, 0.1111], ["Si", 0.5, 0.1667, 0.1111], ["Si", 0.6667, 0.5, 0.1111], ["Si", 0.8333, 0.8333, 0.1111], ["Si", 0.6667, 1.0, 0.1111], ["Si", 0.8333, 0.3333, 0.1111], ["Si", 0.0, 0.6667, 0.1111], ["Si", 0.0, 0.1667, 0.1111], ["C", 0.1667, 0.6667, 0.125], ["C", 0.3333, 0.0, 0.125], ["C", 0.1667, 0.1667, 0.125], ["C", 0.3333, 0.5, 0.125], ["C", 0.5, 0.8333, 0.125], ["C", 0.5, 0.3333, 0.125], ["C", 0.6667, 0.6667, 0.125], ["C", 0.8333, 0.0, 0.125], ["C", 0.6667, 0.1667, 0.125], ["C", 0.8333, 0.5, 0.125], ["C", 0.0, 0.8333, 0.125], ["C", 0.0, 0.3333, 0.125], ["Si", 0.1667, 0.6667, 0.1667], ["Si", 0.3333, 0.0, 0.1667], ["Si", 0.1667, 0.1667, 0.1667], ["Si", 0.3333, 0.5, 0.1667], ["Si", 0.5, 0.8333, 0.1667], ["Si", 0.5, 0.3333, 0.1667], ["Si", 0.6667, 0.6667, 0.1667], ["Si", 0.8333, 0.0, 0.1667], ["Si", 0.6667, 0.1667, 0.1667], ["Si", 0.8333, 0.5, 0.1667], ["Si", 0.0, 0.8333, 0.1667], ["Si", 0.0, 0.3333, 0.1667], ["C", 1.0, 0.5, 0.1805], ["C", 0.1667, 0.8333, 0.1805], ["C", 0.0, 0.0, 0.1805], ["C", 0.1667, 0.3333, 0.1805], ["C", 0.3333, 0.6667, 0.1805], ["C", 0.3333, 0.1667, 0.1805], ["C", 0.5, 0.5, 0.1805], ["C", 0.6667, 0.8333, 0.1805], ["C", 0.5, 1.0, 0.1805], ["C", 0.6667, 0.3333, 0.1805], ["C", 0.8333, 0.6667, 0.1805], ["C", 0.8333, 0.1667, 0.1805], ["Si", 1.0, 0.5, 0.2223], ["Si", 0.1667, 0.8333, 0.2223], ["Si", 0.0, 0.0, 0.2223], ["Si", 0.1667, 0.3333, 0.2223], ["Si", 0.3333, 0.6667, 0.2223], ["Si", 0.3333, 0.1667, 0.2223], ["Si", 0.5, 0.5, 0.2223], ["Si", 0.6667, 0.8333, 0.2223], ["Si", 0.5, 1.0, 0.2223], ["Si", 0.6667, 0.3333, 0.2223], ["Si", 0.8333, 0.6667, 0.2223], ["Si", 0.8333, 0.1667, 0.2223], ["C", 0.1667, 0.6667, 0.2362], ["C", 0.3333, 0.0, 0.2362], ["C", 0.1667, 0.1667, 0.2362], ["C", 0.3333, 0.5, 0.2362], ["C", 0.5, 0.8333, 0.2362], ["C", 0.5, 0.3333, 0.2362], ["C", 0.6667, 0.6667, 0.2362], ["C", 0.8333, 0.0, 0.2362], ["C", 0.6667, 0.1667, 0.2362], ["C", 0.8333, 0.5, 0.2362], ["C", 0.0, 0.8333, 0.2362], ["C", 0.0, 0.3333, 0.2362], ["H", 0.1667, 0.6667, 0.2598], ["H", 0.3333, 0.0, 0.2598], ["H", 0.1667, 0.1667, 0.2598], ["H", 0.3333, 0.5, 0.2598], ["H", 0.5, 0.8333, 0.2598], ["H", 0.5, 0.3333, 0.2598], ["H", 0.6667, 0.6667, 0.2598], ["H", 0.8333, 0.0, 0.2598], ["H", 0.6667, 0.1667, 0.2598], ["H", 0.8333, 0.5, 0.2598], ["H", 0.0, 0.8333, 0.2598], ["H", 0.0, 0.3333, 0.2598], ["O", 0.334, 0.684, 0.6403], ["Zr", 0.161, 0.7395, 0.7394], ["O", 0.4129, 0.5762, 0.9183], ["O", 0.7434, 0.5175, 0.8698], ["O", 0.0952, 0.9023, 0.7423], ["O", 0.1245, 0.3588, 0.8236], ["O", 0.5495, 0.4052, 0.9136], ["O", 0.8485, 0.9518, 0.7096], ["O", 0.444, 0.7826, 0.6938], ["O", 0.5209, 0.1143, 0.9091], ["O", 0.929, 0.457, 0.8439], ["O", 0.7925, 0.8024, 0.9102], ["O", 0.2268, 0.2108, 0.7173], ["Sn", 0.3732, 0.3869, 0.9356], ["O", 0.3604, 0.8589, 0.7508], ["Zr", 0.9663, 0.6167, 0.8738], ["O", 0.5395, 0.5683, 0.8157], ["O", 0.6523, 0.8257, 0.6409], ["Sn", 0.3888, 0.1318, 0.8282], ["O", 0.9452, 0.3835, 0.791], ["O", 0.0402, 0.0184, 0.8994], ["Zr", 0.9766, 0.8561, 0.9302], ["O", 0.3047, 0.2682, 0.83], ["O", 0.6759, 0.3502, 0.6386], ["Sn", 0.5526, 0.7584, 0.7319], ["Sn", 0.108, 0.5565, 0.8152], ["Sn", 0.3537, 0.1813, 0.6888], ["O", 0.0405, 0.0104, 0.7912], ["O", 0.8331, 0.6676, 0.6404], ["O", 0.1378, 0.7198, 0.8439], ["O", 0.5605, 0.3079, 0.6925], ["Sn", 0.6923, 0.1409, 0.933], ["Sn", 0.2181, 0.1091, 0.7592], ["O", 0.8846, 0.4291, 0.6852], ["Sn", 0.5199, 0.0644, 0.7571], ["O", 0.076, 0.696, 0.786], ["O", 0.6395, 0.963, 0.749], ["Zr", 0.1897, 0.392, 0.7326], ["O", 0.2047, 0.3076, 0.9054], ["Sn", 0.8249, 0.1197, 0.7271], ["O", 0.1787, 0.3553, 0.962], ["Sn", 0.7652, 0.2967, 0.8184], ["O", 0.8318, 0.673, 0.9654], ["Sn", 0.339, 0.9609, 0.8895], ["O", 0.5569, 0.1106, 0.8021], ["O", 0.6736, 0.8698, 0.854], ["O", 0.3291, 0.6891, 0.9644], ["Sn", 0.509, 0.7716, 0.9339], ["O", 0.7848, 0.1111, 0.8087], ["Sn", 0.4365, 0.6153, 0.6699], ["O", 0.8985, 0.7308, 0.8357], ["Sn", 0.7306, 0.495, 0.9385], ["O", 0.4864, 0.5067, 0.6414], ["O", 0.415, 0.9618, 0.8483], ["Sn", 0.6888, 0.2485, 0.6731], ["O", 0.1441, 0.8252, 0.9624], ["O", 0.6718, 0.3283, 0.9661], ["O", 0.9174, 0.6356, 0.9182], ["O", 0.7479, 0.4536, 0.7919], ["Sn", 0.8079, 0.8484, 0.6688], ["O", 0.1335, 0.826, 0.902], ["O", 0.6504, 0.9515, 0.9124], ["O", 0.323, 0.1682, 0.6443], ["Zr", 0.7041, 0.5537, 0.8262], ["Sn", 0.333, 0.4474, 0.8071], ["O", 0.6238, 0.6907, 0.6939], ["Sn", 0.6096, 0.9907, 0.8361], ["O", 0.0208, 0.507, 0.9625], ["O", 0.9888, 0.1908, 0.7577], ["O", 0.1564, 0.331, 0.6392], ["O", 0.7697, 0.3475, 0.9137], ["Sn", 0.0879, 0.8547, 0.8145], ["O", 0.6574, 0.8216, 0.9649], ["Zr", 0.1671, 0.1693, 0.8687], ["O", 0.0226, 0.5189, 0.6383], ["Sn", 0.1639, 0.6842, 0.9354], ["O", 0.3774, 0.1716, 0.8764], ["O", 0.32, 0.9874, 0.6967], ["O", 0.1483, 0.6992, 0.6929], ["O", 0.3551, 0.8073, 0.9135], ["O", 0.4223, 0.1718, 0.7463], ["Sn", 0.991, 0.1636, 0.8035], ["O", 0.5361, 0.0072, 0.9633], ["O", 0.5309, 0.5082, 0.9656], ["O", 0.9722, 0.9871, 0.6426], ["Sn", 0.6072, 0.2982, 0.8827], ["O", 0.9242, 0.7756, 0.6902], ["Sn", 0.8815, 0.7988, 0.7331], ["O", 0.278, 0.0091, 0.7931], ["O", 0.8459, 0.2106, 0.6423], ["O", 0.3373, 0.2082, 0.9611], ["O", 0.0875, 0.5155, 0.743], ["O", 0.7054, 0.7393, 0.7554], ["Zr", 0.8258, 0.9736, 0.8865], ["O", 0.2428, 0.4734, 0.6883], ["O", 0.6851, 0.0892, 0.6943], ["O", 0.2582, 0.3151, 0.7715], ["Sn", 0.8731, 0.4488, 0.7565], ["O", 0.4926, 0.0049, 0.6422], ["O", 0.6977, 0.185, 0.8579], ["Sn", 0.0474, 0.3417, 0.9272], ["O", 0.3101, 0.6217, 0.8042], ["O", 0.1563, 0.8181, 0.6412], ["Sn", 0.0363, 0.369, 0.6666], ["O", 0.3816, 0.5711, 0.7406], ["O", 0.5819, 0.3218, 0.8361], ["Sn", 0.9681, 0.637, 0.6685], ["O", 0.8862, 0.1761, 0.9077], ["O", 0.735, 0.2424, 0.746], ["O", 0.9754, 0.0968, 0.8492], ["O", 0.1812, 0.9943, 0.8482], ["O", 0.9979, 0.9909, 0.9636], ["O", 0.8539, 0.1973, 0.9635], ["Sn", 0.3311, 0.8527, 0.669], ["O", 0.0896, 0.5236, 0.9049], ["O", 0.91, 0.6234, 0.7352], ["O", 0.0004, 0.2689, 0.7047]]}, "structure_after_r2scan": {"lattice_angstrom": [[9.228, 5.328, 0.0], [-9.228, 5.328, 0.0], [0.0, 0.0, 45.314]], "sites_fractional": [["Si", 0.0018, 0.5003, 0.6019], ["Si", 0.1623, 0.8301, 0.6051], ["Si", 0.9922, 0.9952, 0.6072], ["Si", 0.1625, 0.3296, 0.6037], ["Si", 0.3304, 0.6667, 0.6034], ["Si", 0.3287, 0.1652, 0.6076], ["Si", 0.495, 0.4975, 0.6052], ["Si", 0.6626, 0.8311, 0.605], ["Si", 0.4967, 0.9997, 0.606], ["Si", 0.6646, 0.3332, 0.6038], ["Si", 0.8305, 0.6633, 0.6038], ["Si", 0.8323, 0.171, 0.6057], ["C", 0.1663, 0.6681, 0.5897], ["C", 0.3299, 0.999, 0.5924], ["C", 0.1621, 0.1615, 0.5921], ["C", 0.3301, 0.4992, 0.5908], ["C", 0.498, 0.8337, 0.5913], ["C", 0.4955, 0.3312, 0.5917], ["C", 0.6639, 0.6648, 0.5911], ["C", 0.8296, 0.0008, 0.5923], ["C", 0.6635, 0.1647, 0.5914], ["C", 0.833, 0.4993, 0.5902], ["C", 0.9973, 0.8322, 0.5915], ["C", 0.9978, 0.3321, 0.5899], ["Si", 0.167, 0.6673, 0.5486], ["Si", 0.3326, 0.0, 0.55], ["Si", 0.1657, 0.1649, 0.55], ["Si", 0.3329, 0.4999, 0.5492], ["Si", 0.5, 0.8338, 0.5494], ["Si", 0.4984, 0.3325, 0.5497], ["Si", 0.6662, 0.6662, 0.5494], ["Si", 0.8329, 0.0005, 0.5499], ["Si", 0.6659, 0.1656, 0.5496], ["Si", 0.8333, 0.5001, 0.5488], ["Si", 1.0, 0.8337, 0.5496], ["Si", 0.9993, 0.3326, 0.5487], ["C", 0.1667, 0.5, 0.5354], ["C", 0.3333, 0.8333, 0.5354], ["C", 0.1667, 1.0, 0.5354], ["C", 0.3333, 0.3333, 0.5354], ["C", 0.5, 0.6667, 0.5354], ["C", 0.5, 0.1667, 0.5354], ["C", 0.6667, 0.5, 0.5354], ["C", 0.8333, 0.8333, 0.5354], ["C", 0.6667, 1.0, 0.5354], ["C", 0.8333, 0.3333, 0.5354], ["C", 0.0, 0.6667, 0.5354], ["C", 0.0, 0.1667, 0.5354], ["Si", 0.1667, 0.5, 0.4936], ["Si", 0.3333, 0.8333, 0.4936], ["Si", 0.1667, 1.0, 0.4936], ["Si", 0.3333, 0.3333, 0.4936], ["Si", 0.5, 0.6667, 0.4936], ["Si", 0.5, 0.1667, 0.4936], ["Si", 0.6667, 0.5, 0.4936], ["Si", 0.8333, 0.8333, 0.4936], ["Si", 0.6667, 1.0, 0.4936], ["Si", 0.8333, 0.3333, 0.4936], ["Si", 0.0, 0.6667, 0.4936], ["Si", 0.0, 0.1667, 0.4936], ["C", 0.1667, 0.6667, 0.4797], ["C", 0.3333, 0.0, 0.4797], ["C", 0.1667, 0.1667, 0.4797], ["C", 0.3333, 0.5, 0.4797], ["C", 0.5, 0.8333, 0.4797], ["C", 0.5, 0.3333, 0.4797], ["C", 0.6667, 0.6667, 0.4797], ["C", 0.8333, 0.0, 0.4797], ["C", 0.6667, 0.1667, 0.4797], ["C", 0.8333, 0.5, 0.4797], ["C", 0.0, 0.8333, 0.4797], ["C", 0.0, 0.3333, 0.4797], ["Si", 0.1667, 0.6667, 0.4381], ["Si", 0.3333, 0.0, 0.4381], ["Si", 0.1667, 0.1667, 0.4381], ["Si", 0.3333, 0.5, 0.4381], ["Si", 0.5, 0.8333, 0.4381], ["Si", 0.5, 0.3333, 0.4381], ["Si", 0.6667, 0.6667, 0.4381], ["Si", 0.8333, 0.0, 0.4381], ["Si", 0.6667, 0.1667, 0.4381], ["Si", 0.8333, 0.5, 0.4381], ["Si", 0.0, 0.8333, 0.4381], ["Si", 0.0, 0.3333, 0.4381], ["C", 1.0, 0.5, 0.4243], ["C", 0.1667, 0.8333, 0.4243], ["C", 0.0, 0.0, 0.4243], ["C", 0.1667, 0.3333, 0.4243], ["C", 0.3333, 0.6667, 0.4243], ["C", 0.3333, 0.1667, 0.4243], ["C", 0.5, 0.5, 0.4243], ["C", 0.6667, 0.8333, 0.4243], ["C", 0.5, 1.0, 0.4243], ["C", 0.6667, 0.3333, 0.4243], ["C", 0.8333, 0.6667, 0.4243], ["C", 0.8333, 0.1667, 0.4243], ["Si", 1.0, 0.5, 0.3825], ["Si", 0.1667, 0.8333, 0.3825], ["Si", 0.0, 0.0, 0.3825], ["Si", 0.1667, 0.3333, 0.3825], ["Si", 0.3333, 0.6667, 0.3825], ["Si", 0.3333, 0.1667, 0.3825], ["Si", 0.5, 0.5, 0.3825], ["Si", 0.6667, 0.8333, 0.3825], ["Si", 0.5, 1.0, 0.3825], ["Si", 0.6667, 0.3333, 0.3825], ["Si", 0.8333, 0.6667, 0.3825], ["Si", 0.8333, 0.1667, 0.3825], ["C", 0.1667, 0.6667, 0.3686], ["C", 0.3333, 0.0, 0.3686], ["C", 0.1667, 0.1667, 0.3686], ["C", 0.3333, 0.5, 0.3686], ["C", 0.5, 0.8333, 0.3686], ["C", 0.5, 0.3333, 0.3686], ["C", 0.6667, 0.6667, 0.3686], ["C", 0.8333, 0.0, 0.3686], ["C", 0.6667, 0.1667, 0.3686], ["C", 0.8333, 0.5, 0.3686], ["C", 0.0, 0.8333, 0.3686], ["C", 0.0, 0.3333, 0.3686], ["H", 0.1667, 0.6667, 0.345], ["H", 0.3333, 0.0, 0.345], ["H", 0.1667, 0.1667, 0.345], ["H", 0.3333, 0.5, 0.345], ["H", 0.5, 0.8333, 0.345], ["H", 0.5, 0.3333, 0.345], ["H", 0.6667, 0.6667, 0.345], ["H", 0.8333, 0.0, 0.345], ["H", 0.6667, 0.1667, 0.345], ["H", 0.8333, 0.5, 0.345], ["H", 0.0, 0.8333, 0.345], ["H", 0.0, 0.3333, 0.345], ["Si", 0.0039, 0.5017, 1.0], ["Si", 0.1653, 0.8328, 0.9993], ["Si", 0.9998, 0.9975, 0.9987], ["Si", 0.1695, 0.3351, 0.9999], ["Si", 0.3357, 0.6697, 0.0012], ["Si", 0.3354, 0.1729, 0.997], ["Si", 0.5089, 0.5008, 0.0008], ["Si", 0.6647, 0.8304, 0.0003], ["Si", 0.5077, 0.0017, 0.9989], ["Si", 0.6684, 0.3307, 0.0017], ["Si", 0.834, 0.6676, 0.0016], ["Si", 0.8383, 0.1701, 0.9997], ["C", 0.1682, 0.6683, 0.0141], ["C", 0.3361, 0.0027, 0.0107], ["C", 0.1669, 0.1669, 0.0126], ["C", 0.338, 0.5011, 0.0129], ["C", 0.5009, 0.8341, 0.0145], ["C", 0.5016, 0.3319, 0.0143], ["C", 0.669, 0.6676, 0.0151], ["C", 0.8342, 0.0005, 0.0126], ["C", 0.671, 0.1666, 0.0143], ["C", 0.836, 0.5002, 0.0139], ["C", 0.0016, 0.8341, 0.0141], ["C", 0.0039, 0.3352, 0.0136], ["Si", 0.1667, 0.6672, 0.0556], ["Si", 0.3338, 0.0008, 0.0542], ["Si", 0.1666, 0.1664, 0.0548], ["Si", 0.3343, 0.4999, 0.0553], ["Si", 0.5001, 0.8336, 0.0557], ["Si", 0.4997, 0.3325, 0.0556], ["Si", 0.6668, 0.6667, 0.0561], ["Si", 0.8334, 0.0001, 0.0549], ["Si", 0.6673, 0.1661, 0.0557], ["Si", 0.834, 0.5001, 0.0556], ["Si", 0.0003, 0.8336, 0.0556], ["Si", 0.0005, 0.3333, 0.0555], ["C", 0.1667, 0.5, 0.0693], ["C", 0.3333, 0.8333, 0.0693], ["C", 0.1667, 1.0, 0.0693], ["C", 0.3333, 0.3333, 0.0693], ["C", 0.5, 0.6667, 0.0693], ["C", 0.5, 0.1667, 0.0693], ["C", 0.6667, 0.5, 0.0693], ["C", 0.8333, 0.8333, 0.0693], ["C", 0.6667, 1.0, 0.0693], ["C", 0.8333, 0.3333, 0.0693], ["C", 0.0, 0.6667, 0.0693], ["C", 0.0, 0.1667, 0.0693], ["Si", 0.1667, 0.5, 0.1111], ["Si", 0.3333, 0.8333, 0.1111], ["Si", 0.1667, 1.0, 0.1111], ["Si", 0.3333, 0.3333, 0.1111], ["Si", 0.5, 0.6667, 0.1111], ["Si", 0.5, 0.1667, 0.1111], ["Si", 0.6667, 0.5, 0.1111], ["Si", 0.8333, 0.8333, 0.1111], ["Si", 0.6667, 1.0, 0.1111], ["Si", 0.8333, 0.3333, 0.1111], ["Si", 0.0, 0.6667, 0.1111], ["Si", 0.0, 0.1667, 0.1111], ["C", 0.1667, 0.6667, 0.125], ["C", 0.3333, 0.0, 0.125], ["C", 0.1667, 0.1667, 0.125], ["C", 0.3333, 0.5, 0.125], ["C", 0.5, 0.8333, 0.125], ["C", 0.5, 0.3333, 0.125], ["C", 0.6667, 0.6667, 0.125], ["C", 0.8333, 0.0, 0.125], ["C", 0.6667, 0.1667, 0.125], ["C", 0.8333, 0.5, 0.125], ["C", 0.0, 0.8333, 0.125], ["C", 0.0, 0.3333, 0.125], ["Si", 0.1667, 0.6667, 0.1667], ["Si", 0.3333, 0.0, 0.1667], ["Si", 0.1667, 0.1667, 0.1667], ["Si", 0.3333, 0.5, 0.1667], ["Si", 0.5, 0.8333, 0.1667], ["Si", 0.5, 0.3333, 0.1667], ["Si", 0.6667, 0.6667, 0.1667], ["Si", 0.8333, 0.0, 0.1667], ["Si", 0.6667, 0.1667, 0.1667], ["Si", 0.8333, 0.5, 0.1667], ["Si", 0.0, 0.8333, 0.1667], ["Si", 0.0, 0.3333, 0.1667], ["C", 1.0, 0.5, 0.1805], ["C", 0.1667, 0.8333, 0.1805], ["C", 0.0, 0.0, 0.1805], ["C", 0.1667, 0.3333, 0.1805], ["C", 0.3333, 0.6667, 0.1805], ["C", 0.3333, 0.1667, 0.1805], ["C", 0.5, 0.5, 0.1805], ["C", 0.6667, 0.8333, 0.1805], ["C", 0.5, 1.0, 0.1805], ["C", 0.6667, 0.3333, 0.1805], ["C", 0.8333, 0.6667, 0.1805], ["C", 0.8333, 0.1667, 0.1805], ["Si", 1.0, 0.5, 0.2223], ["Si", 0.1667, 0.8333, 0.2223], ["Si", 0.0, 0.0, 0.2223], ["Si", 0.1667, 0.3333, 0.2223], ["Si", 0.3333, 0.6667, 0.2223], ["Si", 0.3333, 0.1667, 0.2223], ["Si", 0.5, 0.5, 0.2223], ["Si", 0.6667, 0.8333, 0.2223], ["Si", 0.5, 1.0, 0.2223], ["Si", 0.6667, 0.3333, 0.2223], ["Si", 0.8333, 0.6667, 0.2223], ["Si", 0.8333, 0.1667, 0.2223], ["C", 0.1667, 0.6667, 0.2362], ["C", 0.3333, 0.0, 0.2362], ["C", 0.1667, 0.1667, 0.2362], ["C", 0.3333, 0.5, 0.2362], ["C", 0.5, 0.8333, 0.2362], ["C", 0.5, 0.3333, 0.2362], ["C", 0.6667, 0.6667, 0.2362], ["C", 0.8333, 0.0, 0.2362], ["C", 0.6667, 0.1667, 0.2362], ["C", 0.8333, 0.5, 0.2362], ["C", 0.0, 0.8333, 0.2362], ["C", 0.0, 0.3333, 0.2362], ["H", 0.1667, 0.6667, 0.2598], ["H", 0.3333, 0.0, 0.2598], ["H", 0.1667, 0.1667, 0.2598], ["H", 0.3333, 0.5, 0.2598], ["H", 0.5, 0.8333, 0.2598], ["H", 0.5, 0.3333, 0.2598], ["H", 0.6667, 0.6667, 0.2598], ["H", 0.8333, 0.0, 0.2598], ["H", 0.6667, 0.1667, 0.2598], ["H", 0.8333, 0.5, 0.2598], ["H", 0.0, 0.8333, 0.2598], ["H", 0.0, 0.3333, 0.2598], ["O", 0.3309, 0.6755, 0.6404], ["Zr", 0.1518, 0.7082, 0.74], ["O", 0.4068, 0.5556, 0.9175], ["O", 0.7456, 0.4953, 0.8662], ["O", 0.0885, 0.8739, 0.7424], ["O", 0.1095, 0.3165, 0.824], ["O", 0.539, 0.3874, 0.9119], ["O", 0.8432, 0.9275, 0.7094], ["O", 0.4385, 0.7655, 0.6938], ["O", 0.5098, 0.0969, 0.9101], ["O", 0.9205, 0.3972, 0.8476], ["O", 0.7757, 0.783, 0.9118], ["O", 0.225, 0.1881, 0.7173], ["Sn", 0.3638, 0.3667, 0.9353], ["O", 0.3523, 0.8338, 0.7506], ["Zr", 0.9517, 0.5492, 0.8797], ["O", 0.5194, 0.5326, 0.8146], ["O", 0.6501, 0.8155, 0.6414], ["Sn", 0.3698, 0.0931, 0.8285], ["O", 0.9338, 0.353, 0.7925], ["O", 0.0251, 0.991, 0.8986], ["Zr", 0.9669, 0.8361, 0.9308], ["O", 0.2929, 0.2346, 0.8297], ["O", 0.6742, 0.3437, 0.639], ["Sn", 0.544, 0.7327, 0.731], ["Sn", 0.0881, 0.5216, 0.8173], ["Sn", 0.3499, 0.1669, 0.6869], ["O", 0.0345, 0.9914, 0.7887], ["O", 0.8319, 0.6605, 0.6405], ["O", 0.0816, 0.6728, 0.8456], ["O", 0.5561, 0.2811, 0.6936], ["Sn", 0.6856, 0.1257, 0.9325], ["Sn", 0.2136, 0.0832, 0.7588], ["O", 0.8794, 0.411, 0.6851], ["Sn", 0.5144, 0.0376, 0.7567], ["O", 0.0726, 0.6643, 0.7872], ["O", 0.6333, 0.9372, 0.7481], ["Zr", 0.183, 0.3671, 0.732], ["O", 0.1918, 0.2787, 0.906], ["Sn", 0.8186, 0.0956, 0.7257], ["O", 0.1784, 0.3469, 0.9624], ["Sn", 0.7515, 0.261, 0.8203], ["O", 0.8276, 0.6646, 0.9654], ["Sn", 0.3297, 0.9356, 0.8913], ["O", 0.538, 0.0692, 0.8027], ["O", 0.6507, 0.8366, 0.8552], ["O", 0.3322, 0.6779, 0.9647], ["Sn", 0.509, 0.7502, 0.9333], ["O", 0.7682, 0.0772, 0.8091], ["Sn", 0.4298, 0.6001, 0.6689], ["O", 0.8569, 0.7228, 0.8186], ["Sn", 0.7127, 0.4831, 0.9391], ["O", 0.4838, 0.4947, 0.6411], ["O", 0.3904, 0.9211, 0.8496], ["Sn", 0.6827, 0.2273, 0.6712], ["O", 0.1431, 0.815, 0.9628], ["O", 0.6724, 0.3211, 0.9656], ["O", 0.8942, 0.6131, 0.9177], ["O", 0.7351, 0.414, 0.7933], ["Sn", 0.8051, 0.8258, 0.6679], ["O", 0.1261, 0.7985, 0.9048], ["O", 0.6395, 0.9351, 0.9122], ["O", 0.3191, 0.1593, 0.6435], ["Zr", 0.6924, 0.5311, 0.8239], ["Sn", 0.315, 0.4121, 0.8072], ["O", 0.6144, 0.6676, 0.6932], ["Sn", 0.5857, 0.9525, 0.8356], ["O", 0.0181, 0.5028, 0.9636], ["O", 0.9776, 0.1697, 0.757], ["O", 0.1545, 0.3237, 0.6392], ["O", 0.7604, 0.3328, 0.9113], ["Sn", 0.0663, 0.8229, 0.8131], ["O", 0.6539, 0.8145, 0.965], ["Zr", 0.1492, 0.1391, 0.8673], ["O", 0.021, 0.5087, 0.6384], ["Sn", 0.1667, 0.6691, 0.9379], ["O", 0.3556, 0.1352, 0.8768], ["O", 0.3204, 0.9762, 0.6968], ["O", 0.1438, 0.6837, 0.6934], ["O", 0.3502, 0.7813, 0.9133], ["O", 0.4225, 0.1542, 0.7507], ["Sn", 0.9725, 0.1303, 0.8023], ["O", 0.5357, 0.0028, 0.9636], ["O", 0.5289, 0.4971, 0.9645], ["O", 0.9686, 0.9759, 0.6431], ["Sn", 0.5905, 0.2732, 0.8821], ["O", 0.912, 0.7464, 0.6912], ["Sn", 0.8738, 0.7735, 0.7337], ["O", 0.2606, 0.9725, 0.7934], ["O", 0.8417, 0.2, 0.6422], ["O", 0.3359, 0.197, 0.9612], ["O", 0.0744, 0.4844, 0.7433], ["O", 0.6941, 0.7111, 0.7547], ["Zr", 0.8101, 0.9483, 0.8861], ["O", 0.2394, 0.457, 0.6888], ["O", 0.6799, 0.0715, 0.6939], ["O", 0.251, 0.2905, 0.7705], ["Sn", 0.8632, 0.419, 0.7577], ["O", 0.4935, 0.0012, 0.6428], ["O", 0.6743, 0.1419, 0.8587], ["Sn", 0.0369, 0.3077, 0.9291], ["O", 0.2918, 0.5876, 0.8095], ["O", 0.1547, 0.809, 0.6418], ["Sn", 0.0299, 0.353, 0.6664], ["O", 0.3699, 0.551, 0.7421], ["O", 0.5645, 0.2841, 0.8369], ["Sn", 0.9652, 0.6202, 0.668], ["O", 0.8761, 0.1552, 0.9069], ["O", 0.7266, 0.2144, 0.7467], ["O", 0.9554, 0.0586, 0.8484], ["O", 0.1574, 0.9606, 0.8469], ["O", 0.9962, 0.9814, 0.9629], ["O", 0.8546, 0.1916, 0.9626], ["Sn", 0.3289, 0.8402, 0.6691], ["O", 0.081, 0.4953, 0.9083], ["O", 0.9008, 0.5972, 0.7379], ["O", 0.9973, 0.2445, 0.7035]]}, "definitions": "The barrier for holes is the channel's valence edge less the insulator's, and that for electrons is the insulator's conduction edge less the channel's. By our own rule, the glass's valence edge passes over one filled level for every 20 anions, which in oxides usually puts it 0.2 to 0.7 eV under the highest, and with nitrogen can put it further. Its conduction edge passes over up to as many empty levels that are spread over fewer than ten atoms.", "run_times": ["r²SCAN and HSE06 on the channel's crystal (8 atoms): 8 s on 16 vCPUs (Intel Xeon).", "melt, quench and vibrations of the glass with PET-MAD, 6 runs (105 atoms): 1,659 to 2,196 s each on 4 vCPUs (AMD EPYC).", "r²SCAN relaxation of the glass in the DFT code, 6 runs (105 atoms): 96 to 334 s each on 16 vCPUs (AMD EPYC, Intel Xeon).", "levels of the glass in the DFT code, once with HSE06 and twice with dielectric-dependent PBE0, 6 runs (105 atoms): 301 to 720 s each on 16 vCPUs (AMD EPYC, Intel Xeon).", "melt and quench of the insulator on the channel with PET-MAD, 10 runs (285 atoms): 817 to 1,565 s each on 16 vCPUs (AMD EPYC, Intel Xeon).", "r²SCAN relaxation of the stack in the DFT code, 10 runs (381 atoms): 225 to 1,182 s each on 16 vCPUs (Intel Xeon)."]}